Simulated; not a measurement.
{"film": "amorphous In–Ga–Zn oxide (In:Ga:Zn = 1:3:2)", "defect": "an oxygen vacancy", "method": "Plane-wave PAW DFT in VASP 6.6.1, with the potentials In_d, Ga_d_GW, Zn, O and H, at 450 eV, in a periodic amorphous cell of about 72 metal atoms, made self-consistent at the one k-point (¼, ¼, ¼). Each run begins with a rough one in PBEsol, which in a charged cell gives a BRMIX warning, as it starts from neutral atoms. Every run is a single point at a structure that r²SCAN relaxed in our DFT code, in a cell that a learned potential had quenched. A defect's structure is a minimum from a search about one site. It needn't be the lowest there, nor its charge the stable one. The cell has one defect for about 100 O, and a uniform background cancels any charge. Its O are matched to the perfect film's by the least movement, which also names any vacant site, and a distance from the defect is from the nearest of that site and its H. The O K edge is the absorption of X-rays by one O's 1s electron, in the dipole approximation, as the mean of three polarisations. The cell is made self-consistent, without spin, with a whole 1s electron or half of one taken from that O and from the cell, in the meta-GGA r²SCAN or LAK. With that density held, the empty levels are found at four special k-points. A line's energy is its level, plus the cost in total energy of the whole hole in the same functional, plus one constant for each method, which puts crystalline ZnO's highest peak at 537.6 eV, the median of seven published spectra, which span 1.1 eV. Lines are Gaussians, 1 eV wide at half height, and there are no vibrations or excitations of a second electron. Everything is for 528 to 548 eV. The edge is where the cross-section first reaches 0.25 Mb, the mean energy is weighted by it, and a peak is a maximum that stands out by 3% of the highest. An initial-state shift is the depth of r²SCAN's 1s level with no hole, less the mean in the perfect cell. For that, the levels of the half of the atoms that lie furthest from the defect are aligned with the perfect cell's. The O is the hydroxyl's, or at a vacancy the one within 4 Å whose level the vacancy changes most, up or down. It's compared with the O at the same site of the perfect film. A film's spectrum would be the mean over all its O. In, Ga and Zn count as bonded to O within 2.65, 2.35 and 2.5 Å, and to H within 2.45, 2.2 and 2.25, and H to O within 1.3.", "film's_making": "The film is modelled by 8 cubic, periodic and stoichiometric cells of 168 atoms, with no surface and no hydrogen of their own. A learned potential cooled each from a melt, at 10 K/ps from 1,900 to 700 K, at no pressure. r²SCAN relaxed the cells to zero pressure, though a cube keeps a shear stress of about 1 GPa, and aged them: it put a vacancy (neutral, and +2) or a proton at each O, or a hydride beside each metal atom, relaxed, undid that and relaxed again, and kept any form that was over 0.04 eV lower with no O–O or metal–metal bond. A wider search can still find lower ones. A sputtered or ALD film isn't made so, and its structure may differ.", "known_errors": "At three sites in r²SCAN with a whole hole, a 3×3×3 mesh in place of the four k-points changed the cross-section by 1% on average, and moved the edge and peaks by at most 0.1 eV, though a faint peak can come or go. No larger cell was tried, and no second code has repeated a spectrum.", "lab_check": "Six measured peaks of crystalline β-Ga₂O₃, In₂O₃ and Mg(OH)₂ were compared with our nearest ones. On the scale that we had fixed beforehand, from the highest peaks of ZnO and MgO, r²SCAN's with a whole hole were 1.0 eV off on average, or 30% of the peaks' spacing, which misses our bar of 15%. That matched different peaks of MgO, so after seeing the spectra we set the scale here on ZnO alone. On it the miss is 0.5 eV (15%) with a whole hole in either functional, which is no fresh test. Half a hole does as well on the oxides, but gives no separate first peak in the hydroxide. The heights weren't checked, and we found no measured spectrum of a film like these or of a defect.", "series": "O K edges: oxygen vacancies in amorphous In–Ga–Zn oxide (In:Ga:Zn = 1:3:2)", "cell": {"name": "cell 6, site 142", "atoms_with_no_defect": "In12 Ga36 Zn24 O96", "side_Å": 12.77, "film's_density_g/cm³": 5.48}, "charge": "0", "metals_about_the_vacant_site_in_the_perfect_film": "Ga2Zn", "atoms_within_4_Å_of_the_defect_or_described_below,_by_their_numbers_in_this_cell,_xyz_in_Å": "the vacant site: 0.00 0.00 0.00; Ga 32: 0.26 0.13 -1.51; Ga 30: 1.22 -0.58 0.86; Zn 49: -1.61 -0.18 0.97; O 137: -0.34 1.71 -2.27; O 105: -0.39 -1.25 -2.55; O 121: -1.61 -2.03 1.50; O 152: 2.97 -0.11 0.40; O 153: -1.31 1.28 2.38; O 104: 1.26 -0.41 2.75; O 111: 1.93 0.06 -2.41; O 87: 1.52 -2.48 1.09; O 144: 1.59 2.34 2.05; Ga 26: -0.16 2.79 2.15; Zn 64: -0.75 3.23 -1.21; O 141: -3.48 0.33 1.06; Ga 13: -1.63 -2.50 -2.20; O 123: 2.33 2.50 -1.57; Ga 19: 3.46 1.36 -0.64; Zn 56: -0.34 0.02 3.80; Zn 54: 0.49 -3.78 0.06; O 119: -3.07 -1.94 -1.22; O 124: -0.47 3.78 0.66; O 81: -1.20 -3.70 -0.85", "O": "atom 121", "is": "the most changed O within 4 Å", "neighbours_(and_how_many_O_each_metal_has)": "Ga at 1.89 Å (4 O), Zn at 1.93 Å (3 O), Ga at 1.96 Å (5 O)", "from_the_defect_Å": 2.99, "in_the_perfect_film": "Ga at 1.87 Å (4 O), Ga at 1.95 Å (5 O), Zn at 1.96 Å (4 O)", "moved_from_there_Å": 0.05, "initial-state_shift_in_r²SCAN_eV": 0.01, "of_which_the_change_from_the_perfect_film_eV": 0.26, "absorption_in_the_perfect_film": {"cross-section_in_Mb_at_every_0.5_eV_from_528_eV": {"r²SCAN, whole hole": "0.00 0.00 0.00 0.00 0.00 0.00 0.02 0.06 0.15 0.31 0.49 0.74 0.97 1.12 1.17 1.01 0.86 0.92 1.02 0.93 0.72 0.65 0.66 0.71 0.67 0.50 0.38 0.34 0.34 0.35 0.36 0.36 0.35 0.33 0.33 0.31 0.28 0.28 0.29 0.29 0.31", "r²SCAN, half a hole": "0.00 0.00 0.00 0.00 0.00 0.01 0.04 0.09 0.17 0.26 0.39 0.57 0.75 0.98 1.14 1.02 0.95 1.13 1.32 1.21 0.94 0.83 0.89 0.99 0.88 0.68 0.55 0.49 0.45 0.44 0.45 0.46 0.42 0.41 0.39 0.35 0.33 0.33 0.32 0.32 0.34", "LAK, whole hole": "0.00 0.00 0.00 0.00 0.00 0.00 0.02 0.07 0.16 0.31 0.48 0.72 0.95 1.11 1.15 0.99 0.86 0.93 1.00 0.88 0.68 0.62 0.63 0.68 0.65 0.49 0.37 0.33 0.33 0.34 0.34 0.35 0.36 0.34 0.32 0.30 0.27 0.27 0.28 0.28 0.29"}, "peaks_in_eV_(and_Mb)": {"r²SCAN, whole hole": "534.9 (1.18), 537.0 (1.02), 539.6 (0.72)", "r²SCAN, half a hole": "535.0 (1.14), 537.1 (1.33), 539.5 (0.99)", "LAK, whole hole": "534.8 (1.15), 536.9 (1.00), 539.7 (0.69)"}, "edge_eV": {"r²SCAN, whole hole": 532.33, "r²SCAN, half a hole": 532.44, "LAK, whole hole": 532.31}, "mean_energy_eV": {"r²SCAN, whole hole": 538.37, "r²SCAN, half a hole": 538.76, "LAK, whole hole": 538.34}}, "absorption_with_the_defect": {"cross-section_in_Mb_at_every_0.5_eV_from_528_eV": {"r²SCAN, whole hole": "0.00 0.00 0.00 0.00 0.00 0.01 0.06 0.21 0.32 0.34 0.37 0.53 0.85 1.13 1.20 1.01 0.78 0.74 0.89 0.98 0.81 0.66 0.62 0.67 0.72 0.57 0.42 0.36 0.33 0.33 0.37 0.41 0.40 0.35 0.31 0.32 0.31 0.30 0.31 0.32 0.30", "r²SCAN, half a hole": "0.00 0.00 0.00 0.00 0.00 0.03 0.13 0.30 0.35 0.30 0.31 0.44 0.66 0.98 1.18 1.05 0.86 0.92 1.19 1.25 1.00 0.81 0.79 0.93 0.91 0.73 0.57 0.50 0.46 0.45 0.47 0.51 0.46 0.39 0.39 0.38 0.36 0.36 0.36 0.33 0.33", "LAK, whole hole": "0.00 0.00 0.00 0.00 0.00 0.01 0.08 0.22 0.30 0.32 0.35 0.52 0.85 1.12 1.17 0.97 0.76 0.74 0.88 0.93 0.77 0.63 0.60 0.65 0.70 0.56 0.41 0.35 0.33 0.33 0.36 0.39 0.40 0.35 0.31 0.31 0.30 0.29 0.30 0.30 0.29"}, "peaks_in_eV_(and_Mb)": {"r²SCAN, whole hole": "534.9 (1.21), 537.4 (0.98), 539.9 (0.72), 543.7 (0.42)", "r²SCAN, half a hole": "531.9 (0.35), 535.0 (1.18), 537.3 (1.27), 539.7 (0.95), 543.5 (0.51)", "LAK, whole hole": "534.8 (1.18), 537.3 (0.94), 539.9 (0.70), 543.8 (0.40)"}, "edge_eV": {"r²SCAN, whole hole": 531.64, "r²SCAN, half a hole": 531.34, "LAK, whole hole": 531.63}, "mean_energy_eV": {"r²SCAN, whole hole": 538.47, "r²SCAN, half a hole": 538.77, "LAK, whole hole": 538.45}}, "change_from_the_perfect_film_eV": {"edge": {"r²SCAN, whole hole": -0.69, "r²SCAN, half a hole": -1.1, "LAK, whole hole": -0.68}, "mean energy": {"r²SCAN, whole hole": 0.1, "r²SCAN, half a hole": 0.01, "LAK, whole hole": 0.11}}, "run_times": ["r²SCAN ground state, with core levels and field gradients, in VASP, 2 runs (167 to 168 atoms): 696 to 1,169 s each on 16 vCPUs (AMD EPYC).", "r²SCAN single point with a core hole, and its absorption at that density, in VASP, 2 runs (167 to 168 atoms): 1,372 to 1,698 s each on 16 vCPUs (AMD EPYC).", "r²SCAN single point with half a core hole, and its absorption at that density, in VASP, 2 runs (167 to 168 atoms): 1,536 to 3,038 s each on 16 vCPUs (AMD EPYC, Intel Xeon).", "LAK single point with a core hole, and its absorption at that density, in VASP, 2 runs (167 to 168 atoms): 2,188 to 2,844 s each on 16 vCPUs (AMD EPYC).", "LAK ground state, with core levels and field gradients, in VASP, 2 runs (167 to 168 atoms): 613 to 1,500 s each on 16 vCPUs (AMD EPYC, Intel Xeon)."]}